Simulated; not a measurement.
{"formula": "Tl2Ag2PdO6", "space_group": "C2/m", "property": "electric field gradients and quadrupole couplings", "method": {"name": "r²SCAN", "program": "dft", "known_error": "In our tests on 74 crystals, 83 quadrupole couplings of various elements lay typically 10% from the measured ones, and within 25% four times in five, though small ones can be far off."}, "notes": ["The gradients are for atoms at rest. Vzz is the tensor's principal value of largest size. A coupling is the size of eQVzz/h, for the isotope's tabulated quadrupole moment Q (Stone, IAEA, INDC(NDS)-0833, 2021). A site's number counts its element's sites in the structure's order.", "Spin–orbit coupling is left out, which can move the gradients at and beside Tl. In our tests it moved some heavy elements' by next to nothing, and Bi's in Bi₂Se₃ by over half.", "We haven't compared a gradient at Tl with measurement, so the known error doesn't cover it.", "The remaining notes are on the crystal's structure and ground state.", "r²SCAN puts Cu's and Ag's filled d levels too high, so such a compound's gap is typically 0.8 to 1.5 eV too narrow, and can close."], "caution": "Some of these results are doubtful; see the notes after them.", "values": {"sites": {"Tl": {"Vzz_1e21_V_per_m2": 24.3, "asymmetry": 0.43}, "Ag": {"Vzz_1e21_V_per_m2": -18.1, "asymmetry": 0.22}, "Pd": {"Vzz_1e21_V_per_m2": null}, "O1": {"Vzz_1e21_V_per_m2": 7.02, "asymmetry": 0.6, "Vzz_axis": "at 17° to its shortest bond (to Pd)", "isotope": "17O", "quadrupole_coupling_size_MHz": 4.35, "highest_NQR_line_MHz": 1.23}, "O2": {"Vzz_1e21_V_per_m2": 6.79, "asymmetry": 0.48, "Vzz_axis": "towards a neighbouring Pd", "isotope": "17O", "quadrupole_coupling_size_MHz": 4.2, "highest_NQR_line_MHz": 1.21}}}, "structure": {"cell": {"a": 5.766, "b": 9.875, "c": 6.081, "beta": 90.12}, "sites": [["Tl", "4g", 0, 0.3372, 0], ["Ag", "4h", 0, 0.1502, 0.5], ["Pd", "2a", 0, 0, 0], ["O", "4i", 0.2959, 0, 0.1704], ["O", "8j", 0.1368, 0.1504, 0.8202]], "relaxed_in": "r²SCAN", "starting_structure": "a calculated one from the Alexandria database"}, "ground_state": {"method": "r²SCAN", "program": "dft", "energy_above_hull_meV_per_atom": 60, "magnetic_order": "none"}, "notes_on_the_results": {"notes": ["In 10²¹ V/m², Vzz comes out as −3.06 (asymmetry 0.96) at Pd. That isn't given as a value, since it's what is left of large parts that cancel, on which our codes have disagreed.", "By Löwdin's projections, O1's p orbital along the axis of Vzz holds 1.51 electrons, and the two across it 1.69 each on average; O2's p orbital along the axis of Vzz holds 1.53 electrons, and the two across it 1.70 each on average. These counts move charge from anions to cations, so they compare only between sites with like neighbours, and to about 0.03 electron. In our tests an imbalance of under 0.2 electron followed the gradient poorly.", "Where the asymmetry is near 1, Vzz's sign and axis say little."]}, "run_times": {"this_property": ["r²SCAN single point with electric field gradients (11 atoms, 240 k-points): 30 s on 4 vCPUs (Intel Xeon).", "r²SCAN single point (11 atoms, 240 k-points): 61 s on 4 vCPUs (Intel Xeon).", "Together these used 6.1 vCPU-minutes."]}}